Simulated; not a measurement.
{"formula": "Pd2AuBi", "space_group": "P4/mmm", "property": "band gap", "method": {"name": "HSE06, without phonons or spin–orbit coupling, but for the values that name the coupling", "program": "dft", "known_error": "In our tests HSE06 closed several narrow gaps, of up to 0.3 eV, and an optical one of 0.75 eV. A zero can also be false where the real crystal has a lower symmetry."}, "caution": "The crystal's structure or ground state is in some doubt; see the notes after the results.", "structure": {"cell": {"a": 3.481, "c": 6.082}, "sites": [["Pd", "2g", 0, 0, 0.2386], ["Au", "1c", 0.5, 0.5, 0], ["Bi", "1d", 0.5, 0.5, 0.5]], "relaxed_in": "r²SCAN", "starting_structure": "a calculated one from the Alexandria database"}, "values": {"band_gap_eV": 0.0, "band_gap_with_spin_orbit_eV": 0.0}, "ground_state": {"method": "r²SCAN", "program": "dft", "energy_above_hull_meV_per_atom": 55, "band_gap_eV": 0.0, "band_gap_with_spin_orbit_eV": 0.0, "magnetic_order": "none"}, "notes_on_the_results": {"notes": ["When HSE06 is made self-consistent with spin–orbit coupling, there is still no gap.", "The remaining notes are on the crystal's structure and ground state.", "Another structure of this formula, one from the Materials Project in space group Fm-3m, lies 30 meV per atom below the crystal."]}, "run_times": {"this_property": ["HSE06 single point with band energies (4 atoms, 216 k-points, bands at 8 k-points): 11 s on 16 vCPUs (AMD EPYC).", "r²SCAN+SOC single point with band energies (4 atoms, 384 k-points, with a search for the band edges over many further k-points): 6 s on 16 vCPUs (AMD EPYC).", "HSE06+SOC single point with band energies (4 atoms, 216 k-points, bands at 4 k-points): 59 s on 16 vCPUs (AMD EPYC).", "Together these used 20 vCPU-minutes."]}}